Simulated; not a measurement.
{"material": "AlN with Ca on 16.7% of the cation sites and Ge on 16.7% of the cation sites, stress-free", "series": ["AlN with 8 Ca on cation sites and 8 X on cation sites, in a cell of 48 formula units, stress-free: the element X changes", "AlN with 8 X on cation sites and 8 Ge on cation sites, in a cell of 48 formula units, stress-free: the element X changes", "AlN with n Ca on cation sites and n Ge on cation sites, in a cell of 48 formula units, stress-free: the number n changes"], "method": "Plane-wave PAW DFT in our DFT code, with static nuclei, in a neutral periodic cell of 48 formula units, Al32Ca8Ge8N48. Structures were searched with the learned potential PET-MAD, which also proposed the steps, and relaxed on r²SCAN+rVV10's forces at the k-point (¼, ¼, ¼). Values in r²SCAN, PBEsol and LDA are each relaxed again in that functional, on its own lattice, and HSE06's are single points on the r²SCAN+rVV10 structures. Energies, gaps and charges are taken on four k-points that include Γ, after a search for lower electronic states, which also tries spin in the main method, and in the others if the gap is narrow. A gap is between the last filled and the first empty level there, a defect's included. The smooth cutoff is centred at 570 eV, or 510 eV in HSE06. The cell's size and c/a are free, and it keeps its hexagonal shape. The cations are in one fixed quasi-random arrangement. Coordinations are Hoppe's effective ones, with their weighted bond lengths. The dopants' and vacancies' sites aren't searched again in the reversed state, so it can differ in energy. Uniform reversal is a climbing elastic band on which the columns of atoms along c are held in step. The atoms are otherwise free. A barrier is its top over the starting state. That top wasn't tested for a second unstable direction, so a lower way may lie beside it. The polarisation is half the charge that a reversal moves along c, by Berry phases. Those phases, and the images' and the reversed state's energies, are at (¼, ¼, ¼). The steepest slope is the field along c at which the band's own path would run downhill throughout. Nothing is relaxed in a field, so it only estimates the intrinsic coercive field. Real films switch by nuclei and moving walls, at lower fields. The free path holds no atoms, and its barrier depends on the cell's size. It was searched with PET-MAD, on which its way between the saddles rests. The other methods have only the saddle that is highest in the main one.", "known_errors": ["The checks against measurements give mean differences, for r²SCAN+rVV10 unless another method is named. Our marks were set beforehand. A value's is in brackets, and changes between compositions or stresses have to be within 50% of their size, with 80% going the right way.", "The polarisation, against the remanent one of AlScN, AlBN, AlYN, AlGdN, GaScN and ZnMgO films: 7% off on 15 values (mark 10%); the changes are 37% off; 6 of 6 go the right way. This met our marks.", "The steepest slope of a uniform reversal's energy against its polarisation, in stress-free cells, against alloy films' coercive fields: 4.0 times as large on 9 values (mark 50%). This missed our marks. In clamped AlScN it's 6 times. Films switch by nuclei and moving walls.", "That slope's relative changes, against those of coercive fields: the changes are 39% off; 12 of 14 go the right way. This met our marks.", "Barriers have no measured values. Other dopants weren't checked, nor the effects of vacancies.", "VASP's r²SCAN+rVV10 differs by 1% on 6 barriers (of 228 meV per formula unit on average).", "In undoped crystals, on 24 barriers (of 409 meV per formula unit on average), the differences from the RPA are 3% for r²SCAN+rVV10, 4% for r²SCAN, 8% for PBEsol, 4% for LDA and 2% for HSE06.", "The free path is searched twice, the second time harder, and the lower sound one is kept. ", "Our DFT code warns that the Berry phases' mesh is coarse, but 2×2×4 k-points changed 7 polarisations by 0.2% at most.", "Another quasi-random arrangement of the dopants changed 12 uniform barriers by 4% on average, and 19 meV per formula unit at most."], "starting_state": {"r²SCAN+rVV10": {"a_A": 3.214, "c_A": 5.138, "c_over_a": 1.599, "mean_u": 0.3824, "least_and_most_buckling_of_a_column_A": [0.2, 0.75], "volume_per_cation_site_A3": 22.97, "by_element": {"Al": {"coordination": 3.8, "bond_A": 1.898, "bader_charge_e": 2.49}, "Ca": {"coordination": 4.0, "bond_A": 2.257, "bader_charge_e": 1.43}, "Ge": {"coordination": 3.8, "bond_A": 1.878, "bader_charge_e": 2.03}, "N": {"coordination": 3.5, "bond_A": 1.905, "bader_charge_e": -2.24}}}, "gap_eV": {"r²SCAN+rVV10": 2.1, "HSE06": 2.93}}, "uniform_reversal": {"by the layered hexagonal structure": {"motion": "Each buckled layer flattens, and buckles the other way.", "barrier_meV_per_formula_unit": {"r²SCAN+rVV10": 299.3, "r²SCAN": 310.6, "PBEsol": 250.4, "LDA": 247.3, "HSE06": 302.7}, "polarisation_uC_per_cm2": {"r²SCAN+rVV10": 126.0, "r²SCAN": 125.6, "PBEsol": 125.2, "LDA": 127.2}, "steepest_slope_as_a_field_there_and_back_MV_per_cm": {"r²SCAN+rVV10": [36.4, 35.3], "r²SCAN": [37.8, 36.7], "PBEsol": [30.8, 29.9], "LDA": [31.4, 30.6]}, "reversed_state's_energy_meV_per_formula_unit": {"r²SCAN+rVV10": -10.7, "r²SCAN": -9.8, "PBEsol": -9.3, "LDA": -10.6}, "r²SCAN+rVV10": {"anions'_mean_travel_against_the_cations_A": 1.204, "effective_charge_of_an_anion_over_that_travel_e": -3.0, "images": {"charge_switched_uC_per_cm2": [0.0, 5.8, 15.0, 28.4, 48.8, 78.7, 117.9, 165.9, 200.4, 223.1, 237.6, 246.4, 252.1], "energy_meV_per_formula_unit": [0.0, 16.3, 62.7, 130.4, 209.2, 275.0, 299.5, 271.6, 202.2, 118.9, 48.2, 4.8, -10.7], "largest_force_left_eV_per_A": 0.03}}, "top": {"r²SCAN+rVV10": {"a_A": 3.399, "c_A": 4.349, "c_over_a": 1.28, "mean_u": 0.493, "least_and_most_buckling_of_a_column_A": [0.01, 0.08], "volume_per_cation_site_A3": 21.75, "by_element": {"Al": {"coordination": 4.3, "bond_A": 1.956, "bader_charge_e": 2.5}, "Ca": {"coordination": 4.8, "bond_A": 2.241, "bader_charge_e": 1.4}, "Ge": {"coordination": 4.1, "bond_A": 1.926, "bader_charge_e": 2.05}, "N": {"coordination": 4.0, "bond_A": 1.968, "bader_charge_e": -2.25}}}, "gap_eV": {"r²SCAN+rVV10": 1.71, "HSE06": 2.58}}}}, "lowest_free_path_found": {"search": "PET-MAD relaxed 10 paths, towards 1 reversed state. The one that was kept, by its r²SCAN+rVV10 top, began as the route by the layered hexagonal structure, taken by single columns. It has 20 high summits in PET-MAD, of which r²SCAN+rVV10 refined 1.", "barrier_meV_per_formula_unit": {"r²SCAN+rVV10": 59.9, "r²SCAN": 57.3, "PBEsol": 58.4, "LDA": 60.8, "HSE06": 57.9}, "r²SCAN+rVV10": {"barrier_eV_per_cell": 2.88, "barrier_over_the_lowest_uniform_one": 0.2, "columns_at_the_top": {"under a fifth of the way": 17, "on their way": 1, "over four fifths of the way": 6}}, "top": {"r²SCAN+rVV10": {"a_A": 3.222, "c_A": 5.182, "c_over_a": 1.609, "mean_u": 0.4412, "least_and_most_buckling_of_a_column_A": [-0.74, 0.77], "volume_per_cation_site_A3": 23.29, "by_element": {"Al": {"coordination": 3.8, "bond_A": 1.894, "bader_charge_e": 2.49}, "Ca": {"coordination": 4.1, "bond_A": 2.274, "bader_charge_e": 1.44}, "Ge": {"coordination": 3.7, "bond_A": 1.873, "bader_charge_e": 2.02}, "N": {"coordination": 3.4, "bond_A": 1.901, "bader_charge_e": -2.24}}}, "gap_eV": {"r²SCAN+rVV10": 2.11, "HSE06": 2.94}}}, "changes": {"from": "AlN, stress-free", "the barrier to uniform reversal by the layered hexagonal structure, in meV per formula unit": {"r²SCAN+rVV10": 73.1, "r²SCAN": 75.8, "PBEsol": 55.9, "LDA": 53.2, "HSE06": 79.1, "methods_agree_on_the_sign": "yes"}, "the barrier on the lowest free path found, in meV per formula unit": {"r²SCAN+rVV10": -35.1, "r²SCAN": -34.1, "PBEsol": -34.1, "LDA": -35.2, "HSE06": -34.1, "methods_agree_on_the_sign": "yes"}, "the polarisation that reverses by the layered hexagonal structure, in μC/cm²": {"r²SCAN+rVV10": -9.0, "r²SCAN": -9.1, "PBEsol": -8.6, "LDA": -8.8, "methods_agree_on_the_sign": "yes"}}, "r²SCAN+rVV10_structure_at_the_top_by_the_layered_hexagonal_structure": {"cell_A": [[10.196, 0.0, 0.0], [0.0, 11.773, 0.0], [0.0, 0.0, 8.698]], "fractional_positions": {"Al": "0.0007 0.0045 0.9769; 0.1633 0.2507 0.9747; 0.0015 0.1639 0.2233; 0.9958 0.9997 0.4668; 0.1641 0.2485 0.4700; 0.9985 0.1671 0.7205; 0.1537 0.4139 0.7198; 0.9898 0.6655 0.2285; 0.1649 0.9174 0.2223; 0.9971 0.5004 0.4767; 0.9844 0.6640 0.7158; 0.1561 0.9116 0.7220; 0.3340 0.1683 0.2271; 0.5022 0.4185 0.2244; 0.5002 0.2531 0.4744; 0.3279 0.5019 0.9574; 0.5030 0.7384 0.9706; 0.5085 0.9140 0.2228; 0.5215 0.7494 0.4754; 0.5150 0.9045 0.7240; 0.8391 0.2538 0.9657; 0.6674 0.1749 0.2372; 0.6748 0.9996 0.4692; 0.8385 0.2469 0.4776; 0.6741 0.1678 0.7064; 0.8382 0.4135 0.7122; 0.6697 0.4920 0.9646; 0.8334 0.9277 0.2161; 0.6714 0.5004 0.4820; 0.8302 0.7591 0.4751; 0.6816 0.6644 0.7229; 0.8379 0.9245 0.7256", "Ca": "0.1683 0.4166 0.2227; 0.3368 0.9930 0.9699; 0.3402 0.9940 0.4733; 0.3296 0.1549 0.7203; 0.5012 0.4213 0.7198; 0.3303 0.6910 0.7186; 0.6621 0.0175 0.9721; 0.8255 0.7560 0.9751", "Ge": "0.0011 0.4965 0.9689; 0.1593 0.7450 0.9712; 0.1512 0.7480 0.4746; 0.5020 0.2611 0.9677; 0.3365 0.6652 0.2247; 0.3265 0.5000 0.4906; 0.8312 0.4133 0.2329; 0.6692 0.6593 0.2220", "N": "0.0000 0.0028 0.2215; 0.1619 0.2318 0.2156; 0.9988 0.1653 0.4668; 0.1610 0.4203 0.4838; 0.0061 0.0056 0.7145; 0.1447 0.2576 0.7202; 0.9989 0.1684 0.9700; 0.1595 0.4186 0.9566; 0.9738 0.5067 0.2227; 0.1646 0.7389 0.2207; 0.9959 0.6628 0.4630; 0.1423 0.9003 0.4542; 0.9929 0.5023 0.7155; 0.1279 0.7559 0.7181; 0.0115 0.6522 0.9744; 0.1426 0.8985 0.9833; 0.3349 0.9936 0.2209; 0.5063 0.2568 0.2274; 0.3327 0.1898 0.4528; 0.4981 0.4279 0.4564; 0.3337 0.9437 0.7199; 0.5188 0.2407 0.7095; 0.3398 0.1926 0.9888; 0.4983 0.4221 0.9834; 0.3527 0.5116 0.2167; 0.5025 0.7389 0.2333; 0.3231 0.6674 0.4546; 0.5311 0.9020 0.4555; 0.3055 0.5002 0.7215; 0.5340 0.7467 0.7083; 0.3271 0.6684 0.9834; 0.5145 0.8874 0.9822; 0.6725 0.0111 0.2351; 0.8385 0.2561 0.2214; 0.6731 0.1738 0.4650; 0.8353 0.4141 0.4709; 0.6715 0.0042 0.7003; 0.8374 0.2511 0.7154; 0.6685 0.2049 0.9722; 0.8414 0.4182 0.9677; 0.6731 0.4918 0.2216; 0.8297 0.7538 0.2331; 0.6763 0.6584 0.4522; 0.8386 0.9196 0.4690; 0.6940 0.5084 0.7172; 0.8323 0.7524 0.6988; 0.6473 0.6451 0.9846; 0.8479 0.9341 0.9651"}}, "run_times": ["one route's r²SCAN+rVV10 relaxations and elastic bands in our DFT code, with starts and steps from PET-MAD (96 atoms): 604 s on 8 vCPUs (AMD EPYC 9755).", "a search for paths with PET-MAD, and its r²SCAN+rVV10 saddles in our DFT code, 2 runs (96 atoms): 2,081 to 6,708 s each on 16 vCPUs (Intel Xeon 6975P-C, Intel Xeon Platinum 8488C).", "r²SCAN+rVV10 single points in our DFT code, with a search for lower electronic states and Bader charges (96 atoms): 513 s on 8 vCPUs (AMD EPYC 9755).", "the phases, bands and saddle relaxed again in r²SCAN, in our DFT code, with steps from PET-MAD (96 atoms): 578 s on 8 vCPUs (AMD EPYC 9755).", "r²SCAN single points in our DFT code, with a search for lower electronic states (96 atoms): 138 s on 8 vCPUs (AMD EPYC 9755).", "the phases, bands and saddle relaxed again in PBEsol, in our DFT code, with steps from PET-MAD (96 atoms): 388 s on 8 vCPUs (AMD EPYC 9755).", "PBEsol single points in our DFT code, with a search for lower electronic states (96 atoms): 68 s on 8 vCPUs (AMD EPYC 9755).", "the phases, bands and saddle relaxed again in LDA, in our DFT code, with steps from PET-MAD (96 atoms): 513 s on 8 vCPUs (AMD EPYC 9755).", "LDA single points in our DFT code, with a search for lower electronic states (96 atoms): 90 s on 8 vCPUs (AMD EPYC 9755).", "HSE06 single points in our DFT code, with a search for lower electronic states (96 atoms): 35 s on one H100.", "r²SCAN+rVV10 single points in our DFT code, with a search for lower electronic states and Berry phases (96 atoms): 220 s on 8 vCPUs (AMD EPYC 9755).", "r²SCAN single points in our DFT code, with a search for lower electronic states and Berry phases (96 atoms): 193 s on 8 vCPUs (AMD EPYC 9755).", "PBEsol single points in our DFT code, with a search for lower electronic states and Berry phases (96 atoms): 107 s on 8 vCPUs (AMD EPYC 9755).", "LDA single points in our DFT code, with a search for lower electronic states and Berry phases (96 atoms): 103 s on 8 vCPUs (AMD EPYC 9755)."]}